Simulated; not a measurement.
{"formula": "Tl2CdPuSe4", "space_group": "P2/m", "property": "magnetic ground state among collinear orders", "method": {"name": "r²SCAN+rVV10", "program": "dft", "known_error": "On compounds of Ce, Yb and the actinides in our tests, it told rightly whether a magnet has a net moment or is an antiferromagnet in 29 of 41, and gave moments to 30 of 43 that have no magnetic order."}, "notes": ["The moments are spins alone, and a site's is that within a sphere whose radius is about 0.4 of its atom's shortest bond.", "A label such as Se1 counts that element's sites, in the structure's order.", "A partly filled 5f shell has several states in r²SCAN, and a calculation can end in one that is up to 0.1 eV per atom above the lowest, with another gap and another ranking of the magnetic orders.", "The moments on plutonium are the spins alone, without the orbital moment, which opposes the spin and is usually as large or larger. The real moments on plutonium, and their order, may be quite different, or they may vanish. With five 5f electrons plutonium's real moment is about 1 μB at most, and with six it is zero, so a larger spin here doesn't mean a larger real moment.", "r²SCAN puts the filled 5f levels of plutonium too high and the empty ones too low, so the real gap may be much wider than r²SCAN's. The ground state leaves out spin–orbit coupling, which may narrow or close its gap."], "caution": "Some of these results are doubtful; see the notes after them.", "structure": {"cell": {"a": 6.979, "b": 4.168, "c": 8.023, "beta": 108}, "sites": [["Tl", "1a", 0, 0, 0], ["Tl", "1e", 0.5, 0.5, 0], ["Cd", "1f", 0, 0.5, 0.5], ["Pu", "1g", 0.5, 0, 0.5], ["Se", "2m", 0.2378, 0, 0.7052], ["Se", "2n", 0.269, 0.5, 0.2887]], "relaxed_in": "r²SCAN+rVV10", "starting_structure": "a calculated one from the Alexandria database"}, "values": {"magnetic_order": "antiferromagnetic", "kind_of_order_is_decided_in_this_method": true, "net_moment_μB_per_formula_unit": 0.0, "site_moments_μB": {"Pu": [4.33, -4.33], "Se1": [0.08, -0.08]}, "list_of_orders": [{"order": "the ground state's order (spins opposed in all of the Pu–Pu pairs at 4.14 Å, all at 7.01 Å and none at 8.06 Å)", "energy_meV_per_magnetic_atom": -54}, {"order": "spins opposed in all of the Pu–Pu pairs at 4.14 Å, none at 7.01 Å and all at 8.06 Å", "energy_meV_per_magnetic_atom": -52}, {"order": "spins opposed in all of the Pu–Pu pairs at 4.14 Å, all at 7.01 Å and all at 8.06 Å", "energy_meV_per_magnetic_atom": -47}, {"order": "spins opposed in none of the Pu–Pu pairs at 4.14 Å, all at 7.01 Å and none at 8.06 Å", "energy_meV_per_magnetic_atom": -39}, {"order": "parallel spins", "energy_meV_per_magnetic_atom": 0}]}, "ground_state": {"method": "r²SCAN+rVV10", "program": "dft", "energy_above_hull_meV_per_atom": 31}, "notes_on_the_results": {"notes": ["By their coarse meshes of k-points, the list's energies can be several meV off.", "Spins are opposed in all of the Pu–Pu pairs at 4.17 Å. The spins form alternating (110) layers, 3.5 Å apart.", "This is the lowest state found from eight collinear starts. The list's distances and energies, per Pu, are from rougher runs with fewer k-points, on the structure relaxed from parallel spins. With the two compared states relaxed and with the full k-points, this state lies 17.8 meV per Pu below parallel spins. The list leaves out further states, from −12.0 up.", "The list's differences are far larger than the final runs', so its states probably have other fillings of the orbitals, and those differences aren't couplings of the spins.", "Its bands and formation energy have no values with spin–orbit coupling, since the further runs for that didn't find the crystal's gap again, even without the coupling.", "The sizes of their spin moments in μB with the coupling, and in brackets without it, are: Pu 4.06 (4.31)."]}}